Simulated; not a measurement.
{"formula": "Ba4ZrN4", "space_group": "P-1", "property": "Seebeck coefficient against doping and temperature", "of": {"carriers": "electrons"}, "method": {"name": "Boltzmann equation at a constant relaxation time, on r²SCAN's bands with spin–orbit coupling", "program": "The DFT code and BoltzTraP2 26.3.1", "known_error": "In our only tests with gaps over 1 eV in r²SCAN, on three oxides and TiCoSb, whose gaps reach 2.2 eV, it fell short of all 14 measured coefficients, typically by a third. Our checks add no k-points between the lines that a note describes, so a value can occasionally be off by several times what they show, above all where many bands cross near an edge, as in a supercell."}, "notes": ["Each mass is that of one parabolic band with as many electrons and the same conductivity or Seebeck coefficient.", "The values without an axis are for grains of all orientations side by side. In so low a symmetry the axes are the conductivity's principal ones, which are found anew at each doping and temperature.", "While one sign of carrier conducts, the coefficient depends on how the relaxation time changes with energy, and not on its length. The second set of values has scattering in proportion to the density of states, which in doped crystals missed measurements by more, nearly always falling short, and sometimes had the wrong sign.", "The highest power factor is sought among the dopings of 10¹⁷ to 10²¹ per cm³ that give the coefficient the carriers' own sign, and leave the Fermi level within 0.5 eV of the gap.", "Doping only moves the Fermi level in the static crystal's bands, which is crude at 10²¹ per cm³. Phonon drag and polarons are left out, and whether the crystal can be so doped or so heated isn't calculated.", "The remaining notes are on the crystal's structure and ground state.", "The gap in r²SCAN is typically 20 to 30% too narrow, by our tests."], "values": {"net_doping_per_cm3": [1e+18, 1e+19, 1e+20, 1e+21], "seebeck_coefficient_microvolt_per_K": {"300 K": [-507, -311, -132, -33], "600 K": [-599, -401, -212, -70], "900 K": [-653, -458, -265, -103]}, "seebeck_coefficient_with_scattering_by_density_of_states_microvolt_per_K": {"300 K": [-467, -270, -88, 12], "600 K": [-540, -342, -150, -7], "900 K": [-588, -392, -197, -33]}, "seebeck_coefficient_by_axis_microvolt_per_K": {"best conducting": {"300 K": [-502, -305, -126, -48], "600 K": [-591, -394, -205, -92], "900 K": [-657, -461, -270, -125]}, "second": {"300 K": [-509, -312, -135, -16], "600 K": [-599, -402, -211, -41], "900 K": [-642, -448, -252, -67]}, "third": {"300 K": [-540, -342, -160, -25], "600 K": [-636, -438, -243, -62], "900 K": [-670, -484, -286, -99]}}, "conductivity_over_relaxation_time_1e18_per_ohm_m_s": {"300 K": [0.035, 0.35, 3.3, 21], "600 K": [0.03, 0.3, 2.9, 19], "900 K": [0.025, 0.25, 2.4, 17]}, "conductivity_over_relaxation_time_by_axis_1e18_per_ohm_m_s": {"best conducting": {"300 K": [0.057, 0.56, 5.2, 31], "600 K": [0.047, 0.46, 4.3, 30], "900 K": [0.038, 0.37, 3.6, 28]}, "second": {"300 K": [0.041, 0.4, 3.9, 24], "600 K": [0.036, 0.36, 3.4, 20], "900 K": [0.029, 0.29, 2.7, 17]}, "third": {"300 K": [0.0077, 0.078, 0.88, 7.5], "600 K": [0.009, 0.09, 0.92, 6.9], "900 K": [0.0087, 0.086, 0.84, 6.2]}}, "undoped_seebeck_coefficient_microvolt_per_K": {"600 K": -472, "900 K": -420}, "undoped_seebeck_coefficient_with_scattering_by_density_of_states_microvolt_per_K": {"600 K": -721, "900 K": -564}, "undoped_seebeck_coefficient_by_axis_microvolt_per_K": {"best conducting": {"600 K": -587, "900 K": -690}, "second": {"600 K": -818, "900 K": -387}, "third": {"600 K": 424, "900 K": 99}}, "undoped_conductivity_over_relaxation_time_1e18_per_ohm_m_s": {"600 K": 2.1e-05, "900 K": 0.0025}, "undoped_conductivity_over_relaxation_time_by_axis_1e18_per_ohm_m_s": {"best conducting": {"600 K": 2.6e-05, "900 K": 0.0031}, "second": {"600 K": 2.5e-05, "900 K": 0.003}, "third": {"600 K": 1.3e-05, "900 K": 0.0014}}, "undoped_carriers_of_each_sign_per_cm3": {"600 K": 490000000000000.0, "900 K": 7.5e+16}, "fermi_level_above_the_conduction_band_bottom_eV": {"300 K": [-0.09, -0.03, 0.06, 0.25], "600 K": [-0.24, -0.12, 0.02, 0.23], "900 K": [-0.41, -0.23, -0.05, 0.2]}, "conductivity_mass_in_electron_masses": {"300 K": [0.81, 0.81, 0.84, 1.3], "600 K": [0.92, 0.93, 0.97, 1.5], "900 K": [1.1, 1.1, 1.2, 1.7]}, "seebeck_mass_in_electron_masses": {"300 K": [1.1, 1.1, 1.1, 1.1], "600 K": [1.1, 1.1, 1.1, 1.2], "900 K": [1.2, 1.2, 1.2, 1.2]}, "highest_power_factor_over_relaxation_time_1e10_W_per_m_K2_s": {"300 K": 5.8, "600 K": 14, "900 K": 21}, "doping_at_that_power_factor_per_cm3": {"300 K": 9e+19, "600 K": 2e+20, "900 K": 4e+20}, "seebeck_coefficient_at_that_power_factor_microvolt_per_K": {"300 K": -137, "600 K": -153, "900 K": -166}, "gap_of_these_bands_eV": 1.3}, "structure": {"cell": {"a": 6.857, "b": 6.87, "c": 9.99, "alpha": 71.71, "beta": 78.7, "gamma": 65.79}, "sites": [["Ba", "2i", 0.2152, 0.4766, 0.118], ["Ba", "2i", 0.2367, 0.9204, 0.3378], ["Ba", "2i", 0.2453, 0.2618, 0.5351], ["Ba", "2i", 0.2824, 0.008, 0.9368], ["Zr", "2i", 0.2801, 0.6578, 0.7419], ["N", "2i", 0.0366, 0.8265, 0.8725], ["N", "2i", 0.1114, 0.6786, 0.5785], ["N", "2i", 0.4486, 0.3462, 0.8746], ["N", "2i", 0.487, 0.832, 0.6858]], "relaxed_in": "r²SCAN", "starting_structure": "a calculated one from the Materials Project"}, "ground_state": {"method": "r²SCAN", "program": "dft", "energy_above_hull_meV_per_atom": 20, "magnetic_order": "none"}, "notes_on_the_results": {"notes": ["The bands have a gap of 1.30 eV, against a gap of 1.30 eV without spin–orbit coupling.", "Within 0.3 eV of their bottom, the conduction bands have minima at the zone-boundary point k = (0.5, 0.5, 0) (one valley) and at Γ (one valley, 0.10 eV higher). Here k is in the reciprocal axes of the conventional cell. Valleys with a barrier of under 15 meV between them count as one. Where two bands cross, the interpolation can make the crossing look like a valley.", "The sums count the calculated bands' states within 1.2 eV of the band edges, with BoltzTraP2's limit on the Fermi function's argument (fd._FD_XMAX) set to 60. For the second set, our script finds the mean squared velocity at each energy in bins of 0.005 meV, on up to eight randomly shifted k-meshes.", "BoltzTraP2 interpolated the bands from 530 k-points that symmetry leaves distinct, and misses further points near the edges by about 1 meV. The crystal's lattice planes lie up to 9.5 Å apart, so each k-point near a band edge was put on a line of 16 across the zone, at right angles to those planes. As a check, the sums were repeated with lines of half as many, and with a Fourier series that is smoother from one line to the next, each time with other random shifts. That changes the given tables of Seebeck coefficients and conductivities by 3% or less, with a coefficient's size taken as at least 86 μV/K and at most 500.", "The undoped values hang on the gap, and the coefficient above all on the assumption that electrons and holes have the same relaxation time. At 600 and 900 K they hold only for a perfect crystal, since a real one's defects can outnumber so few carriers. At 300 K so few carriers cross the gap that they aren't given."]}, "run_times": {"this_property": ["r²SCAN+SOC single point with band energies, 2 runs (18 atoms, 24 k-points): 49 s (bands at 62 k-points) and 2.7 min (bands at 164 k-points) on 16 vCPUs (Intel Xeon).", "r²SCAN+SOC single point with band energies, 2 runs (18 atoms, 24 k-points, bands at 171 k-points): 97 s to 2.6 min each on 16 vCPUs (Intel Xeon).", "BoltzTraP2, band interpolation and Boltzmann transport, 3 runs (18 atoms, 18 bands): from 22 s (266 irreducible k-points) to 32 s (530 irreducible k-points) on 4 vCPUs (Intel Xeon), summing to 80 s.", "BoltzTraP2, band interpolation and search for valleys (18 atoms, 18 bands, 194 irreducible k-points): 2 s on 4 vCPUs (AMD EPYC).", "Together these used 2.2 vCPU-hours."]}}